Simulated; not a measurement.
{"property": "binding of a point defect to a dislocation", "host": "GaP", "host_structure": "zinc-blende", "dislocation": "perfect 60° dislocation", "burgers_vector": "1/2⟨110⟩, 3.86 Å long", "line": "⟨110⟩", "glide_plane": "{111}", "core": "P core", "form": "glide set, with a 5/7 ring and a single period (rings as seen along the line)", "defect": "P in place of Ga", "series": ["Substitutes for Ga, and its vacancy, at the perfect 60° dislocation (P core) in GaP, by defect", "P in place of Ga at the dislocations of GaP, by dislocation"], "definition": "The defect's energy in the perfect crystal less that at its best place found at the core, each over the same cell without it, so that a positive value means attraction. The defect is defined by the atoms added and removed, and may take any shape. The main value has the Fermi level at the middle of each method's own gap, and on each side the charge that HSE06 makes stable there, among those found. The cores' own bands keep their filling.", "cell": "A periodic cell of 576 atoms, 15.4 Å long along the line, has two straight dislocations of opposite sign. Each lies 19 Å from the nearest other, and the cell was strained to cancel its mean stress, except along the line. They were begun undissociated, and the cell is too small for widely split partials. The two cores are chemically unlike, and can carry opposite charges, which shifts each one's electrostatic potential. One dislocation takes the defect.", "method": "Plane-wave PAW DFT in our DFT code, at 0 K, with no vibrations or spin–orbit coupling. Every run has a cutoff of 330 eV (the middle of its fade, and below the program's default for many elements) and Gaussian smearing of 0.01 eV. r²SCAN relaxed the structures, at its own lattice. The values in HSE06 and a dielectric-dependent r²SCAN hybrid (10.7% exact exchange, which is 1/ε∞ in r²SCAN) are single points on those. Each supercell's energy follows our DFT code's search for lower electronic states, magnetic ones included. The reference is a perfect supercell of 576 atoms with the same length along the line. Forces are under 0.02 eV/Å, at the k-point (¼, ¼, ¼). Charged cells have Kumagai and Oba's correction, with r²SCAN's static permittivity (a mean of 11.4), and the two cells are aligned by the potential at the atoms farthest from the cores. A charge counts only where our own test finds its carriers bound to the defect, and not spread through the cell or along a core. A carrier that only a hybrid's own relaxation would trap is missed.", "search": "At the core the learned potential PET-MAD made 57 relaxations, from unlike sites and from random leaps. At each charge of the main search another learned potential relaxed 37 starts. DFT relaxed 31 structures: the lowest of those and some sites picked for their strain or bonding, and at other charges its own lowest and some with a bond opened, and some from forms that were found for like defects or in other cells. The perfect crystal was searched likewise, with 18 in DFT.", "known_errors": "This kind of calculation missed its small check against measurements. In Si, r²SCAN binds neutral O 44% and neutral B 90% more strongly than measured, and neutral Au 53% more weakly, though measurements average over sites. A weaker check of sites, mostly against images of nitride alloys, passed with 9 of 10: in eight cases in GaN, AlN and diamond (four from one experiment) r²SCAN puts the solute on the observed side of the core, as its size alone would, and in GaN it picks the dislocation that gathers more Al, but not the one that gathers more Mg. Binding energies in other hosts, and the charge levels, are unchecked. In 15 repeats, a cell with 1.8 times the atoms changed r²SCAN's binding by 0.025 eV (3%) on average, and by up to 0.08 eV (20%) for a charged dopant in GaAs. In 5, a longer line changed it by 0.016 eV (1%) on average. In 29 random cases, two searches from different seeds, one twice as wide and neither with exchanges of atoms, gave main values within 0.05 eV in 25. For a vacancy and an interstitial in SiC they differed by 0.6 and 0.7 eV (19 and 66%). In 6 cases the energy at some charge differed by over 0.1 eV, so the other charges and the levels are less sure. On 67 bindings in 14 semiconductors, r²SCAN in VASP differed by 0.024 eV (2%) on average, and at most by 0.18 eV (43%), for Cu in InP. That leaves out five in which VASP ended in another spin state, and those in which it gave no value. In 58 tests of r²SCAN, PBEsol and RPBE on small cells, these settings gave forces within 0.5% of those at 600 eV with the default cores.", "doubts": ["A charged defect's binding here includes the electrostatic potential of a charged line, which depends on the distance to the other core, and in a real crystal on its screening."], "charge": {"at_the_core": 2, "in_the_perfect_crystal": 1}, "binding_energy_eV": {"r²SCAN": 1.46, "HSE06": 1.7, "dielectric-dependent r²SCAN hybrid": 1.57}, "agreement": "All find attraction. They span 0.24 eV, or 15% of their mean size.", "by_charge": {"+2": {"r²SCAN at the core": "3 P at 2.20–2.28 Å, 0.0 μB", "r²SCAN in the perfect crystal": "4 P at 2.25 Å, 0.0 μB", "binding_eV": {"r²SCAN": 1.62, "HSE06": 1.71}}, "+1": {"r²SCAN at the core": "4 P at 2.19–2.69 Å, 1.0 μB", "r²SCAN in the perfect crystal": "4 P at 2.26–2.59 Å, 1.0 μB", "binding_eV": {"r²SCAN": 1.04}}, "0": {"r²SCAN at the core": "4 P at 2.22–2.64 Å, 0.0 μB", "r²SCAN in the perfect crystal": "3 P at 2.22–2.23 Å, 0.0 μB", "binding_eV": {"r²SCAN": 1.43, "HSE06": 1.44}}, "−1": {"r²SCAN at the core": "leaves electrons in a band", "r²SCAN in the perfect crystal": "3 P at 2.30–2.31 Å, 1.0 μB"}, "−2": {"r²SCAN at the core": "leaves electrons in a band", "r²SCAN in the perfect crystal": "3 P at 2.33–2.39 Å, 0.0 μB, and metastable, as freeing carriers to a band gains 0.18 eV"}}, "charge_levels": {"about": "Transitions between the charges that count, in eV above the perfect crystal's valence edge, so with no shallow, hydrogen-like ones. HSE06 has only the charges that r²SCAN makes stable, or nearly so, in or near its gap, at the core or in the crystal. The core's are given only within the window in which the clean core stays neutral, as judged by the clean array's bands and by opening or forming a bond to trap two carriers, with like trials of one. Here it's narrowed by a deeper trap, which separate runs found by relaxing a guest's charged form without the guest.", "r²SCAN": {"crystal's_gap": 1.85, "in_the_perfect_crystal": {"+2/+1": 0.76, "+1/0": 1.01, "0/−1": 1.64}, "window": [0.46, 1.11], "at_the_core": {"+2/0": 0.98}, "binding_eV_with_the_Fermi_level_at_the_window's_ends": [1.62, 1.43]}, "HSE06": {"crystal's_gap": 2.23, "in_the_perfect_crystal": {"+2/+1": 1.1, "+1/0": 1.22, "0/−1": 2.04}, "window": [0.76, 1.51], "at_the_core": {"+2/0": 1.3}, "binding_eV_with_the_Fermi_level_at_the_window's_ends": [1.71, 1.44]}}, "by_place": {"about": "r²SCAN's binding at each unlike place that it relaxed, with the charge 0 there and in the perfect crystal.", "columns": ["x from the core's middle (Å)", "y", "the clean site's volume (% over the crystal's)", "nearest atoms", "binding (eV)"], "rows": [[4.7, -2.4, -2.2, "4 P at 2.22–2.64 Å", 1.43], [2.8, 0.9, 1.0, "3 P at 2.18–2.26 Å", 1.42], [-2.0, 1.0, -1.5, "4 P at 2.28–2.66 Å", 1.23], [1.3, 3.8, 10.9, "3 P at 2.27–2.35 Å", 0.92], [-1.9, -2.5, -5.2, "4 P at 2.23–2.68 Å", 0.91], [1.5, -2.3, -6.5, "4 P at 2.15–2.52 Å", 0.86], [-0.5, 0.8, -1.5, "4 P at 2.20–2.53 Å", 0.82], [1.1, -2.8, -6.5, "4 P at 2.17–2.57 Å", 0.76], [-7.9, 10.2, 0.2, "4 P at 2.28–2.67 Å", 0.06, "between the dislocations"]]}, "structures_in_r²SCAN": {"about": "Of the main states. Atoms are given in Å from the guest, with z along the line, and at the core y normal to {111}. The crystal's nearest neighbours are 2.36 Å apart. A Löwdin charge depends on its basis, and suits only a comparison of the two places.", "clean_core": {"period_ang": 3.86, "in_7.71_ang_of_line": {"rings_of_3_4_5_or_7_atoms": {"5": 2, "7": 6}, "atoms_without_their_four_usual_neighbours": {"P bonded to 2 Ga and 1 P": 2, "P bonded to 3 Ga and 1 P": 2}}, "shortest_and_longest_bonds_ang": {"Ga–P": [2.29, 2.52], "P–P": [2.21, 2.21]}, "least_and_greatest_bond_angle_deg": [85, 137]}, "at_the_core": {"ang_from_the_core's_middle": 2.8, "side": "the extra half-plane's (compressed)", "clean_site's_Voronoi_volume_percent_over_the_crystal's": -6.5, "clean_site's_neighbours": {"P": 4}, "electron's_potential_energy_at_the_clean_site_over_the_far_atoms'_eV": 0.42, "nearest_atoms": "3 P at 2.20–2.28 Å", "ang_off_its_site": 0.12, "host_atoms_that_moved_over_0.3_bonds": 1, "Lowdin_charge_e": 0.16, "moment_added_to_the_cell_muB": 0.0, "charge_correction_eV": 0.26, "atoms": ["P 0.00 0.00 0.00", "P -1.99 -0.92 0.19", "P 1.00 -0.93 1.73", "P 0.97 -0.85 -1.88", "Ga 3.09 0.06 1.48", "Ga -3.05 -0.12 -1.71", "Ga 1.40 3.15 -0.99", "P 2.55 2.36 1.03", "Ga -0.06 -0.07 3.74", "P -2.64 2.20 -1.49", "P -0.75 2.98 -2.15", "Ga -3.05 -0.07 2.18", "Ga 3.10 0.09 -2.30", "Ga -2.10 -3.26 0.10", "Ga 1.13 -3.26 1.82", "Ga -0.05 -0.20 -3.90", "Ga 1.12 -3.20 -1.99", "P -2.43 2.19 2.48"]}, "in_the_perfect_crystal": {"nearest_atoms": "4 P at 2.26–2.59 Å", "ang_off_its_site": 0.07, "host_atoms_that_moved_over_0.3_bonds": 0, "Lowdin_charge_e": 0.29, "moment_added_to_the_cell_muB": 1.0, "guest's_Hirshfeld_moment_muB": 0.18, "charge_correction_eV": 0.06, "atoms": ["P 0.00 0.00 0.00", "P 1.07 -0.75 -1.85", "P -2.13 -0.75 -0.02", "P 0.00 2.26 -0.01", "P 1.23 -0.87 2.11", "Ga -3.26 0.00 1.99", "Ga -1.09 3.08 1.99", "Ga -2.14 -3.18 0.05", "Ga 2.28 3.08 0.05", "Ga 3.37 0.00 -1.82", "Ga 1.13 -3.18 -1.82", "Ga -0.01 0.01 -3.84", "Ga -1.11 3.13 -1.94", "Ga -3.32 0.01 -1.94", "Ga 0.05 -0.04 3.96", "Ga 3.42 -0.04 2.02", "Ga 1.17 -3.21 2.02"]}}, "run_times": ["r²SCAN relaxation of the host alone in the dipole's cell, with a search for lower electronic states, in our DFT code (576 atoms): 45 s on one H100.", "a search of a defect's sites and shapes, with the learned potential PET-MAD, 2 runs (576 atoms): 167 to 294 s each on 16 vCPUs (AMD EPYC 9755, Intel Xeon).", "r²SCAN relaxation of the defect in the dipole's cell, with a search for lower electronic states, in our DFT code, 31 runs (576 atoms): 44 to 257 s each on one H100.", "relaxations with a learned potential, and not DFT, 10 runs (576 atoms): 5 to 12 s each on one shared H100.", "r²SCAN relaxation of the host after the guest has left, in the dipole's cell, with a search for lower electronic states, in our DFT code, 4 runs (576 atoms): 44 to 64 s each on one H100.", "HSE06 single point of the defect in the dipole's cell, with a search for lower electronic states, in our DFT code, 2 runs (576 atoms): 87 to 90 s each on one H100.", "HSE06 single point of the host alone in the dipole's cell, with a search for lower electronic states, in our DFT code (576 atoms): 85 s on one H100.", "r²SCAN relaxation of carriers that the clean core traps, in the dipole's cell, with a search for lower electronic states, in our DFT code, 8 runs (576 atoms): 46 to 149 s each on one H100.", "HSE06 single point of carriers that the clean core traps, in the dipole's cell, with a search for lower electronic states, in our DFT code, 2 runs (576 atoms): 87 to 97 s each on one H100.", "dielectric-dependent r²SCAN hybrid single point of the defect in the dipole's cell, with a search for lower electronic states, in our DFT code (576 atoms): 115 s on one H100.", "dielectric-dependent r²SCAN hybrid single point of the host alone in the dipole's cell, with a search for lower electronic states, in our DFT code (576 atoms): 116 s on one H100.", "r²SCAN relaxation of the host alone in the perfect supercell, with a search for lower electronic states, in our DFT code (576 atoms): 35 s on one H200.", "r²SCAN relaxation of the defect in the perfect supercell, with a search for lower electronic states, in our DFT code, 18 runs (576 atoms): 42 to 140 s each on one H100.", "HSE06 single point of the defect in the perfect supercell, with a search for lower electronic states, in our DFT code, 5 runs (576 atoms): 88 to 107 s each on one H100.", "HSE06 single point of the host alone in the perfect supercell, with a search for lower electronic states, in our DFT code (576 atoms): 79 s on one H200.", "dielectric-dependent r²SCAN hybrid single point of the defect in the perfect supercell, with a search for lower electronic states, in our DFT code (576 atoms): 139 s on one H100.", "dielectric-dependent r²SCAN hybrid single point of the host alone in the perfect supercell, with a search for lower electronic states, in our DFT code (576 atoms): 112 s on one H200."]}